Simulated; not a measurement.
{"molecule": "VOBr3", "what": "How tribromooxovanadium ionises, takes up an electron and breaks into ions, in the gas", "formula": "Br3OV", "about": "Each species is calculated as one molecule in vacuum, in its lowest form found. Molecules are chosen to fill series, and some have never been made.", "series": ["The ions of MOBr3, in the gas", "The ions of V(O)X3, in the gas", "The ions of VOBrₙ, in the gas", "Ions by the loss of O from MOBr3, in the gas", "Ions by the loss of O from V(O)X3, in the gas", "Ions by the loss of O from VOBrₙ, in the gas", "Ions by the loss of Br from MOBr3, in the gas", "Ions by the loss of X from V(O)X3, in the gas", "Ions by the loss of Br from VOBrₙ, in the gas"], "method": {"program": "PySCF 2.15.1, with density fitting. Our own code converges most of its orbitals, by direct minimisation, moves the atoms, and does some of its sums in a faster order.", "structures": "Relaxed in ωB97X-D3(BJ) and def2-TZVP (def2-SVP on C and H past 12 atoms), with core potentials beyond Kr, and with diffuse s and p functions for an anion. Differences of its forces gave the harmonic vibrations. Hirshfeld's charges and spins rest on spherical, spin-restricted Hartree–Fock atoms in their ground configurations, with fractional fillings.", "search": "A neutral's shapes, conformers and spins were searched with the learned potential OrbMol-v2, and then with DFT. Each ion was relaxed in its likely spins, first in def2-SVP, from the neutral's structure, from forms that the potential proposed and, with up to 8 atoms, from stretched and bent ones. It's the lowest form that any start reached, even if its bonds changed. Other isomers weren't searched for, and may lie lower.", "energies": "Differences of single points on those structures, with all electrons and scalar relativity (X2C), in x2c-TZVPPall with diffuse s, p and d functions (on H, x2c-TZVPall with a diffuse s). Each electronic state is the lowest found in ωB97X-D3(BJ), and the other methods start from it. Open shells are unrestricted, and so is a singlet where that was found to lower it. The main method is ωB97M-V, whose VV10 term is added after convergence, and B2GP-PLYP is a double hybrid. Each species has the spin that is lowest in ωB97M-V, unless all three other functionals put another lower. PBE0, and r²SCAN more so, tend to spread a hole or an extra electron too widely, which makes such ions too stable. An anion counts only if it holds its electron, in ωB97M-V and at its own structure, since the energy of one that doesn't depends on the basis.", "CCSD(T)": "On BHandHLYP's determinant of the same state, in x2c-QZVPPall with diffuse s to f functions (on H, x2c-TZVPPall with diffuse s and p). The empty orbitals are cut to the natural ones with fillings over about 10⁻⁴, and MP2 adds the rest. The valence is correlated, with the outer core of groups 1 to 12 and the filled d shell of groups 13 and 14. It isn't extrapolated to a complete basis.", "shared_terms": "Every method's value includes the same spin–orbit shift, from two-component X2C with Boettger's screening, in a split-valence basis, with 30% exact and 70% non-collinear Slater exchange, whose spin part is scaled where a transition metal's spin would otherwise change. In tests that scaling itself lowered a state by up to 0.14 eV (2% of an ionisation energy), and which states had it isn't recorded. The shift can also miss much of a degenerate level's lowering, which matters most in small radicals of heavy metals. Adiabatic values and thresholds are for 0 K, with the same unscaled zero-point energies. Vertical ones have none. An affinity is positive where the anion lies below the neutral.", "neutrals_whose_search_was_refined_in_PBE0-D3(BJ)_in_dft": ["VOBr3", "VBr3", "VOBr2"]}, "checks_against_measurements": ["On 24 measured vertical ionisation energies of transition metals' compounds (d⁰ and d¹⁰ halides and oxides, metallocenes and two carbonyls), ωB97M-V is off by a mean of 0.22 eV (2.3%), which passes the limit of 5% that was set beforehand, as do its trends. It had no case like this one, so this counts as unchecked.", "On 23 measured adiabatic ionisation energies of transition metals' compounds (small oxides, carbonyls, Cp compounds and three monofluorides), ωB97M-V is off by a mean of 0.22 eV (2.9%), which passes the limit of 5% that was set beforehand, as do its trends. It had no case like this one, so this counts as unchecked.", "On 36 measured adiabatic electron affinities of transition metals' compounds (mostly oxides and carbonyls, with only two halides), ωB97M-V is off by a mean of 0.20 eV (9.8%), which passes the limit of 12% that was set beforehand, as do its trends. It had no case like this one, so this counts as unchecked.", "On 14 measured vertical detachment energies (two thirds of them of metal halides' closed-shell anions), ωB97M-V is off by a mean of 0.13 eV (2.7%), but that is too few to judge. It gave no value for 1 more. Its mean signed error is -2.0%, and its largest is 0.22 eV. Its differences between related molecules are 17% off, and 5 of the 5 that are clearly not zero have the right sign. The other methods' mean errors are PBE0-D3(BJ) 11.1% on 14, r²SCAN-D4 15.0% on 14, B2GP-PLYP-D3(BJ) 5.4% on 14, CCSD(T) 1.2% on 14.", "On 16 measured thresholds of dissociative ionisation (of halomethanes, three hydrides and three carbonyls), ωB97M-V is off by a mean of 0.25 eV (2.1%), which passes the limit of 3% that was set beforehand, as do its trends. It had no case like this one, so this counts as unchecked.", "Vertical affinities and the other thresholds have no check of their own."], "check_of_the_search": "120 of these molecules, of up to 25 atoms, were drawn at random and calculated again from other starts, with twice the search. Of 63 main-group ones, 59 kept their ionisation energies and adiabatic affinity within 0.05 eV (about 0.5% of an ionisation energy), and in 1 a value changed by over 0.2 eV or only one search found the ion. Of 57 with a transition metal, 54 kept their ionisation energies and adiabatic affinity within 0.05 eV (about 0.5% of an ionisation energy), and in none a value changed by over 0.2 eV or only one search found the ion.", "check_in_a_second_code": "Psi4 1.11 repeated ωB97M-V's single points for 56 small molecules drawn at random, from its own first guess and with no search for the electronic state. Of 99 adiabatic ionisation energies and affinities, 88 agree within 0.02 eV (about 0.2% of an ionisation energy, or 1% of an affinity), and 9 differ by over 0.1 eV. In 8 of those Psi4's total energies are the higher, as they would be if it stopped in a higher state. The median difference is 0.3 meV. ", "doubts": ["Some of these results are doubtful; see the notes after them."], "ionisation": {"vertical_ionisation_energy": {"eV": {"ωB97M-V": 10.71, "PBE0-D3(BJ)": 10.49, "r²SCAN-D4": 10.41, "B2GP-PLYP-D3(BJ)": 10.77, "CCSD(T)": 10.7}, "agreement": "They agree on its sign, and span 0.36 eV (3% of ωB97M-V's).", "of_which_eV": {"spin–orbit": -0.1}}, "adiabatic_ionisation_energy": {"eV": {"ωB97M-V": 10.56, "PBE0-D3(BJ)": 10.45, "r²SCAN-D4": 10.47, "B2GP-PLYP-D3(BJ)": 10.53, "CCSD(T)": 10.63}, "agreement": "They agree on its sign, and span 0.18 eV (2% of ωB97M-V's).", "of_which_eV": {"zero-point": -0.01, "spin–orbit": -0.03}}, "the_ion's_relaxation_from_the_neutral's_structure_in_ωB97M-V_eV": -0.22, "the_orbital_that_is_emptied_in_ωB97M-V": {"percent_on": {"Br 4p": 100}, "rms_radius_Å": 2.5, "without_that_electron_it_is_a": "doublet"}}, "attachment": {"vertical_electron_affinity": {"eV": {"ωB97M-V": 3.38, "PBE0-D3(BJ)": 3.1, "r²SCAN-D4": 2.64, "B2GP-PLYP-D3(BJ)": 2.29, "CCSD(T)": 2.84}, "agreement": "They agree on its sign, and span 1.09 eV (32% of ωB97M-V's).", "of_which_eV": {"spin–orbit": -0.01}}, "adiabatic_electron_affinity": {"eV": {"ωB97M-V": 3.91, "PBE0-D3(BJ)": 3.61, "r²SCAN-D4": 3.17, "B2GP-PLYP-D3(BJ)": 2.85, "CCSD(T)": 3.39}, "agreement": "They agree on its sign, and span 1.06 eV (27% of ωB97M-V's).", "of_which_eV": {"zero-point": 0.03, "spin–orbit": -0.01}}, "anion's_vertical_detachment_energy": {"eV": {"ωB97M-V": 4.34, "PBE0-D3(BJ)": 3.99, "r²SCAN-D4": 3.46, "B2GP-PLYP-D3(BJ)": 3.04, "CCSD(T)": 3.68}, "agreement": "They agree on its sign, and span 1.30 eV (30% of ωB97M-V's).", "of_which_eV": {"spin–orbit": -0.02}}, "the_ion's_relaxation_from_the_neutral's_structure_in_ωB97M-V_eV": -0.5, "the_extra_electron's_orbital_in_the_relaxed_anion_in_ωB97M-V": {"percent_on": {"V 3d": 71, "Br 4p": 24}, "rms_radius_Å": 1.5, "without_that_electron_it_is_a": "singlet"}}, "breaking": {"a_threshold_is": "The least energy that an electron has to bring, for two parts at rest in their lowest forms. An ion can appear later than that, since no barrier or rate of breaking is calculated, and attachment happens only at the molecule's resonances, which aren't calculated either. A negative threshold means that the step gives out energy. To break a bond into neutrals or an ion pair, an electron usually has to excite the molecule first, which can take several eV more than the energy given. Only the breaks that are listed were calculated, and another, such as one within a ligand or the loss of H2 or HX, may need less.", "breaks": [{"parts": [{"species": "VBr3", "name": "vanadium tribromide", "spins": {"VBr3": "triplet", "VBr3⁺": "doublet", "VBr3⁻": "quartet"}, "in_ωB97M-V_eV": {"adiabatic ionisation energy": 9.2, "adiabatic electron affinity": 3.33}}, {"species": "O", "name": "oxygen atom", "spins": {"O": "triplet", "O⁺": "quartet", "O⁻": "doublet"}, "in_ωB97M-V_eV": {"adiabatic ionisation energy": 13.79, "adiabatic electron affinity": 1.47}}], "thresholds": [{"bond dissociation energy at 0 K": "VOBr3 → VBr3 + O", "eV": {"ωB97M-V": 5.09, "PBE0-D3(BJ)": 5.26, "r²SCAN-D4": 6.16, "B2GP-PLYP-D3(BJ)": 6.81, "CCSD(T)": 6.11}, "agreement": "They agree on its sign, and span 1.72 eV (34% of ωB97M-V's).", "of_which_eV": {"zero-point": -0.12, "spin–orbit": 0.0}}, {"dissociative ionisation": "e⁻ + VOBr3 → VBr3⁺ + O + 2 e⁻", "eV": {"ωB97M-V": 14.29, "PBE0-D3(BJ)": 14.19, "r²SCAN-D4": 14.67, "B2GP-PLYP-D3(BJ)": 15.07, "CCSD(T)": 14.75}, "agreement": "They agree on its sign, and span 0.88 eV (6% of ωB97M-V's).", "of_which_eV": {"zero-point": -0.1, "spin–orbit": -0.01}, "dissociation_energy_of_VOBr3⁺_into_these_in_ωB97M-V_eV": 3.73}, {"dissociative ionisation": "e⁻ + VOBr3 → VBr3 + O⁺ + 2 e⁻", "eV": {"ωB97M-V": 18.88, "PBE0-D3(BJ)": 19.09, "r²SCAN-D4": 19.84, "B2GP-PLYP-D3(BJ)": 20.46, "CCSD(T)": 19.61}, "agreement": "They agree on its sign, and span 1.58 eV (8% of ωB97M-V's).", "of_which_eV": {"zero-point": -0.12, "spin–orbit": 0.0}, "dissociation_energy_of_VOBr3⁺_into_these_in_ωB97M-V_eV": 8.32}, {"dissociative attachment": "e⁻ + VOBr3 → VBr3⁻ + O", "eV": {"ωB97M-V": 1.75, "PBE0-D3(BJ)": 2.16, "r²SCAN-D4": 3.32, "B2GP-PLYP-D3(BJ)": 3.62, "CCSD(T)": 3.03}, "agreement": "They agree on its sign, and span 1.87 eV (107% of ωB97M-V's).", "of_which_eV": {"zero-point": -0.13, "spin–orbit": 0.01}, "dissociation_energy_of_VOBr3⁻_into_these_in_ωB97M-V_eV": 5.67}, {"dissociative attachment": "e⁻ + VOBr3 → VBr3 + O⁻", "eV": {"ωB97M-V": 3.62, "PBE0-D3(BJ)": 3.89, "r²SCAN-D4": 4.67, "B2GP-PLYP-D3(BJ)": 5.44, "CCSD(T)": 4.71}, "agreement": "They agree on its sign, and span 1.82 eV (50% of ωB97M-V's).", "of_which_eV": {"zero-point": -0.12, "spin–orbit": 0.0}, "dissociation_energy_of_VOBr3⁻_into_these_in_ωB97M-V_eV": 7.54}, {"ion pair": "e⁻ + VOBr3 → VBr3⁺ + O⁻ + e⁻", "eV": {"ωB97M-V": 12.82, "PBE0-D3(BJ)": 12.82, "r²SCAN-D4": 13.18, "B2GP-PLYP-D3(BJ)": 13.7, "CCSD(T)": 13.36}, "agreement": "They agree on its sign, and span 0.88 eV (7% of ωB97M-V's).", "of_which_eV": {"zero-point": -0.1, "spin–orbit": -0.01}}]}, {"parts": [{"species": "VOBr2", "name": "dibromooxovanadium", "spins": {"VOBr2": "doublet", "VOBr2⁺": "singlet", "VOBr2⁻": "triplet"}, "in_ωB97M-V_eV": {"adiabatic ionisation energy": 9.87, "adiabatic electron affinity": 3.14}}, {"species": "Br", "name": "bromine atom", "spins": {"Br": "doublet", "Br⁺": "triplet", "Br⁻": "singlet"}, "in_ωB97M-V_eV": {"adiabatic ionisation energy": 11.71, "adiabatic electron affinity": 3.23}}], "thresholds": [{"bond dissociation energy at 0 K": "VOBr3 → VOBr2 + Br", "eV": {"ωB97M-V": 2.29, "PBE0-D3(BJ)": 2.61, "r²SCAN-D4": 3.08, "B2GP-PLYP-D3(BJ)": 3.38, "CCSD(T)": 2.87}, "agreement": "They agree on its sign, and span 1.09 eV (48% of ωB97M-V's).", "of_which_eV": {"zero-point": -0.05, "spin–orbit": -0.15}}, {"dissociative ionisation": "e⁻ + VOBr3 → VOBr2⁺ + Br + 2 e⁻", "eV": {"ωB97M-V": 12.16, "PBE0-D3(BJ)": 12.26, "r²SCAN-D4": 12.35, "B2GP-PLYP-D3(BJ)": 12.18, "CCSD(T)": 12.22}, "agreement": "They agree on its sign, and span 0.19 eV (2% of ωB97M-V's).", "of_which_eV": {"zero-point": -0.03, "spin–orbit": -0.16}, "dissociation_energy_of_VOBr3⁺_into_these_in_ωB97M-V_eV": 1.61}, {"dissociative ionisation": "e⁻ + VOBr3 → VOBr2 + Br⁺ + 2 e⁻", "eV": {"ωB97M-V": 14.0, "PBE0-D3(BJ)": 14.36, "r²SCAN-D4": 14.89, "B2GP-PLYP-D3(BJ)": 15.05, "CCSD(T)": 14.55}, "agreement": "They agree on its sign, and span 1.05 eV (8% of ωB97M-V's).", "of_which_eV": {"zero-point": -0.05, "spin–orbit": -0.2}, "dissociation_energy_of_VOBr3⁺_into_these_in_ωB97M-V_eV": 3.44}, {"dissociative attachment": "e⁻ + VOBr3 → VOBr2⁻ + Br", "eV": {"ωB97M-V": -0.85, "PBE0-D3(BJ)": -0.38, "r²SCAN-D4": 0.4, "B2GP-PLYP-D3(BJ)": 0.7, "CCSD(T)": 0.02}, "agreement": "They disagree on its sign, and span 1.55 eV (182% of ωB97M-V's).", "of_which_eV": {"zero-point": -0.07, "spin–orbit": -0.14}, "dissociation_energy_of_VOBr3⁻_into_these_in_ωB97M-V_eV": 3.06}, {"dissociative attachment": "e⁻ + VOBr3 → VOBr2 + Br⁻", "eV": {"ωB97M-V": -0.94, "PBE0-D3(BJ)": -0.65, "r²SCAN-D4": -0.25, "B2GP-PLYP-D3(BJ)": 0.15, "CCSD(T)": -0.39}, "agreement": "They disagree on its sign, and span 1.09 eV (116% of ωB97M-V's).", "of_which_eV": {"zero-point": -0.05, "spin–orbit": 0.01}, "dissociation_energy_of_VOBr3⁻_into_these_in_ωB97M-V_eV": 2.98}, {"ion pair": "e⁻ + VOBr3 → VOBr2⁺ + Br⁻ + e⁻", "eV": {"ωB97M-V": 8.93, "PBE0-D3(BJ)": 9.0, "r²SCAN-D4": 9.02, "B2GP-PLYP-D3(BJ)": 8.94, "CCSD(T)": 8.96}, "agreement": "They agree on its sign, and span 0.09 eV (1% of ωB97M-V's).", "of_which_eV": {"zero-point": -0.03, "spin–orbit": 0.0}}]}], "notes": ["In ωB97M-V the lowest dissociative ionisation here is e⁻ + VOBr3 → VOBr2⁺ + Br + 2 e⁻, at 12.16 eV. It's the lowest in the other methods too.", "In ωB97M-V the lowest dissociative attachment here is e⁻ + VOBr3 → VOBr2 + Br⁻, at -0.94 eV. It's the lowest in the other methods too."]}, "structures": [{"species": "VOBr3", "spin": "singlet", "in_ωB97X-D3(BJ)": {"parts": [{"part": "V", "count": 1, "Hirshfeld_charge_e": 0.37}, {"part": "O", "count": 1, "distances_Å": {"V–O": 1.53}, "Hirshfeld_charge_e": -0.21}, {"part": "Br", "count": 3, "distances_Å": {"V–Br": 2.269}, "Hirshfeld_charge_e": -0.05}], "angles_degrees": {"Br–V–Br": [111], "Br–V–O": [108]}, "zero_point_energy_eV": 0.191, "harmonic_wavenumbers_cm⁻¹": "82 83 122 227 229 296 432 432 1187", "atoms_Å": "V 0.000 0.000 0.000; O 0.177 1.087 1.062; Br -0.647 -1.908 1.045; Br -1.589 0.695 -1.464; Br 1.991 -0.291 -1.050"}}, {"species": "VOBr3⁺", "spin": "doublet", "⟨S²⟩_in_ωB97M-V": 0.78, "starts_relaxed": {"by the learned potential": 22, "by DFT": 9}, "in_ωB97X-D3(BJ)": {"parts": [{"part": "V", "count": 1, "Hirshfeld_charge_e": 0.49, "Hirshfeld_spin": -0.09}, {"part": "O", "count": 1, "distances_Å": {"V–O": 1.517}, "Hirshfeld_charge_e": -0.14, "Hirshfeld_spin": 0.01}, {"part": "Br", "count": 2, "distances_Å": {"V–Br": 2.33}, "Hirshfeld_charge_e": 0.25, "Hirshfeld_spin": 0.52}, {"part": "Br", "count": 1, "distances_Å": {"V–Br": 2.214}, "Hirshfeld_charge_e": 0.14, "Hirshfeld_spin": 0.04}], "angles_degrees": {"Br–V–Br": [79, 119], "Br–V–O": [111, 112]}, "zero_point_energy_eV": 0.182, "harmonic_wavenumbers_cm⁻¹": "52 86 113 157 230 290 303 486 1219", "atoms_Å": "V 0.000 0.000 0.000; O 0.092 1.066 1.075; Br -1.214 -1.861 0.701; Br -1.937 0.214 -1.278; Br 1.945 -0.300 -1.013"}}, {"species": "VOBr3⁻", "spin": "doublet", "⟨S²⟩_in_ωB97M-V": 0.76, "starts_relaxed": {"by the learned potential": 22, "by DFT": 9}, "in_ωB97X-D3(BJ)": {"parts": [{"part": "V", "count": 1, "Hirshfeld_charge_e": 0.27, "Hirshfeld_spin": 0.97}, {"part": "O", "count": 1, "distances_Å": {"V–O": 1.554}, "Hirshfeld_charge_e": -0.33, "Hirshfeld_spin": -0.09}, {"part": "Br", "count": 3, "distances_Å": {"V–Br": 2.406}, "Hirshfeld_charge_e": -0.32, "Hirshfeld_spin": 0.05}], "angles_degrees": {"Br–V–Br": [104, 105, 114], "Br–V–O": [106, 113]}, "zero_point_energy_eV": 0.159, "harmonic_wavenumbers_cm⁻¹": "39 62 99 140 192 247 321 334 1129", "atoms_Å": "V 0.000 0.000 0.000; O 0.150 0.823 1.310; Br -0.614 -2.227 0.673; Br -1.816 0.737 -1.390; Br 2.083 -0.291 -1.160"}}], "notes_on_the_results": {"doubts": ["ωB97M-V is 1.27 eV from CCSD(T) for e⁻ + VOBr3 → VBr3⁻ + O (and over 0.35 eV for the adiabatic electron affinity, the vertical electron affinity, the anion's vertical detachment energy and 9 more thresholds), so the main value is unsure.", "CCSD(T) is unsure, since its triples move it by 2.21 eV for e⁻ + VOBr3 → VBr3⁻ + O (and over 0.6 eV for the adiabatic electron affinity, the vertical electron affinity, the anion's vertical detachment energy and 9 more thresholds).", "The double hybrid lies 0.77 eV outside the other functionals' range for e⁻ + VOBr3 → VBr3 + O⁻ (and over 0.6 eV for 2 more thresholds). Either side may be wrong, as where one determinant describes a species badly.", "In B2GP-PLYP-D3(BJ), VBr3 slid away from the electronic state that it started in.", "In the reference determinant of CCSD(T), VOBr3⁺ at the neutral's structure is a mixture of spins (⟨S²⟩ is 0.91, against 0.75 for a pure doublet), which makes CCSD(T) and B2GP-PLYP-D3(BJ) less sure."]}, "run_times": ["ωB97X-D3(BJ) relaxations of a neutral species, with its vibrations, and its single points in four functionals and with spin–orbit coupling, and its ions at that structure, its Hartree–Fock orbitals and its dipole in small fields, in PySCF (5 atoms): 691 s on 8 vCPUs (AMD EPYC).", "CCSD(T) in a quadruple-zeta basis, in PySCF, 18 runs (4 to 5 atoms): 96 to 3,010 s each on 16 vCPUs (AMD EPYC, Intel Xeon).", "search over the ions' shapes, conformers and spins, with the learned potential OrbMol-v2, 3 runs (4 to 5 atoms): 18 to 26 s each on 4 vCPUs (AMD EPYC).", "ωB97X-D3(BJ) relaxations of a cation, with its vibrations, and its single points in four functionals and with spin–orbit coupling, in PySCF (5 atoms): 2,010 s on 8 vCPUs (AMD EPYC).", "ωB97X-D3(BJ) relaxations of an anion, with its vibrations, and its single points in four functionals and with spin–orbit coupling, in PySCF (5 atoms): 1,557 s on 8 vCPUs (AMD EPYC).", "ωB97X-D3(BJ) relaxations of a neutral species, with its vibrations, and its single points in four functionals and with spin–orbit coupling, and its ions at that structure, its Hartree–Fock orbitals and its dipole in small fields, in PySCF, 4 runs (1 to 4 atoms): 18 to 2,724 s each on 4 vCPUs (AMD EPYC).", "ωB97X-D3(BJ) relaxations of a cation, with its vibrations, and its single points in four functionals and with spin–orbit coupling, in PySCF, 4 runs (1 to 4 atoms): 7 to 1,600 s each on 4 vCPUs (AMD EPYC).", "ωB97X-D3(BJ) relaxations of an anion, with its vibrations, and its single points in four functionals and with spin–orbit coupling, in PySCF, 4 runs (1 to 4 atoms): 10 to 3,067 s each on 4 vCPUs (AMD EPYC).", "CCSD(T) in a quadruple-zeta basis, in PySCF, 6 runs (1 atoms): 5 to 16 s each on 4 vCPUs (AMD EPYC)."]}